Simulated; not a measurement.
{"title": "On InF₃(01-12), one In atom takes 2 tfac in exchange for the surface's halide", "sort": "ligand exchange", "process": "A model of a step in thermal atomic layer etching. Materials and reagents are varied systematically, so this pair needn't be a known or workable etch.", "surface": "InF₃(01-12). The reacting atom is one of the top In atoms, chosen for its low coordination. It starts with 6 F as neighbours, of which no F is terminal.", "notation": "Each energy is that of its equation's right side less the left, so it's negative where energy is released. What isn't in square brackets is a gas. tfac is trifluoroacetylacetonate.", "series": [{"series": "On fluorides and fluorinated surfaces, a metal atom takes 2 tfac in exchange for the surface's halide", "what_changes": "the surface", "here": "InF₃(01-12)"}, {"series": "On InF₃(01-12), one In atom takes 2 of an anionic ligand in exchange for the surface's halide", "what_changes": "the ligand", "here": "tfac"}, {"series": "On InF₃(01-12), one In atom takes one tfac after another", "what_changes": "their number", "here": 2}], "method": {"slab": "The slab was cut from the crystal, at r²SCAN+rVV10's lattice, as a stoichiometric and nonpolar one whose ending the learned potential PET-MAD chose. Both its sides were relaxed in r²SCAN+rVV10 before its lowest atoms were held. As it relaxed, the face rebuilt itself, so that its top octahedra share edges in pairs, and none has a terminal F. For this record DFT relaxed all but the 24 held atoms of the slab's 96 (In₂₄F₇₂), in a periodic cell of 11.46 by 11.74 Å at 61° (1.17 nm²) that is 30 Å high.", "dft": "Plane-wave PAW DFT in our DFT code, with a cutoff of 570 eV (around which the plane waves fade out), the Γ point alone, Gaussian smearing of 0.02 eV and a dipole correction. Each gas is one molecule in a box, at the same cutoff. Structures were converged on r²SCAN+rVV10's own forces, to 0.03 eV/Å unless a doubt says otherwise, by our optimiser, in which a learned potential only chooses the next point. Each energy is then a single point with a search for lower electronic states, magnetic ones included. The values in HSE06-D3(BJ), rev-vdW-DF2, RPBE and ωB97M-V are such single points on r²SCAN+rVV10's structures, and not those methods' own minima or saddles. RPBE has no dispersion term, so can put a state that dispersion binds, as it does a large adsorbed molecule, far too high.", "search": "Each changed surface was searched with the potential PET-MAD-S 1.6, learned from r²SCAN without spin, with D3(BJ) added, in 144 to 528 relaxations from random starts, short hot dynamics, ligands placed anew and hops of anions. Only forms in which every ligand is whole and bonded to the reacting atom, and no other metal atom has moved by over 1.6 Å, were counted. Those counts include a deeper search, from new starts and with more moves of anions, for the surface with 2 tfac on its In atom and 2 F fewer and the surface without its In atom and 3 F. The vacancy was also searched without the limit on moves, which found nothing over 0.1 eV below the given form. More starts were then made from these states' forms and their relatives' (with other ligands, or more or fewer, on this slab or a like one), and most were first relaxed and ranked with a second learned potential. Such a start led DFT to the given form of [the surface without its In atom and 3 F]. This record's counts and times leave out that ranking, and the starts that weren't kept. Molecules' shapes and spins were searched with the learned potential OrbMol-v2. DFT relaxed the lowest one or few of each, and its own lowest is given. A lower form may exist.", "crystal": "The bulk crystal is InF₃ in the space group R-3c, relaxed in r²SCAN+rVV10, with a 5×5×5 mesh of k-points."}, "known_errors": ["This sort missed our check against the temperatures at which chlorosilanes and TiCl₄ begin to etch fluoride powders, which tests only an order. Over 17 cases, the energy of an atom's whole removal from one flat face in r²SCAN+rVV10 put 28 of 38 like pairs (74%) in the measured order, where the mark was 75% and chance gives 50%. Those cases rest on seven slabs, and no other ligand or sort of surface was tested.", "A search with twice the effort and another seed led DFT to a form of one of the changed surfaces over 0.1 eV lower in 11 of 46 repeated cases (by up to 1.33 eV). Those repeats were made without any deeper search. On halides, slabs with 1.5 to 2.1 times the atoms changed 12 cases' energies by 0.076 eV on average (2.1% of their mean size), and by at most 0.22. VASP, on the same structures and where it found the same total moments, changed 26 cases' energies by 0.035 eV on average (1.3% of their mean size), and by at most 0.18. A finer k-mesh changed 24 cases' energies by 0.007 eV on average (0.2% of their mean size), and by at most 0.08.", "With two or more ligands on the atom, one search alone can miss a far lower form. ", "Molecules and crystals passed our check of the changes between like cases, against measured or tabulated enthalpies, which include the vibrations that these energies lack. r²SCAN+rVV10's mean errors, with their shares of the enthalpies' mean size, were 0.17 eV (5%) for 19 sublimations of halides, 0.10 eV (9%) for 13 gaseous dimers and adducts, 0.31 eV (33%) for 9 gas reactions that each exchange two to four F for Cl (half of it from InF₃ alone) and 0.33 eV (35%) for 4 reactions that form gaseous acetylacetonates. In the first two groups its values mostly lie above the enthalpies. On r²SCAN+rVV10's structures the four shares were 4, 8, 50 and 52% in HSE06-D3(BJ); 11, 10, 39 and 46% in rev-vdW-DF2; 43, 42, 41 and 53% in RPBE; 4, 5, 35 and 24% in ωB97M-V.", "Energies are electronic ones, extrapolated to no smearing, with no zero-point, thermal or entropy terms and no spin–orbit coupling. They hold for this slab and coverage, and the slab's size wasn't varied for this case.", "These are differences between minima. No barrier was calculated, nor any decomposition of the ligands, and each gas is the one written molecule, though some would condense or form larger ones."], "values": [{"quantity": "energy to take up the last ligand from its acid", "definition": "[the surface with 1 tfac on its In atom and 1 F fewer] + Htfac → [the surface with 2 tfac on its In atom and 2 F fewer] + HF", "eV": {"r²SCAN+rVV10": 0.1, "HSE06-D3(BJ)": 0.18, "rev-vdW-DF2": 0.25, "RPBE": 1.42, "ωB97M-V": 0.04}, "agreement": "The 4 methods with dispersion agree on the sign, and span 0.21 eV. RPBE, without dispersion, has the same sign as r²SCAN+rVV10."}, {"quantity": "energy for the atom to leave with its ligands", "definition": "[the surface with 2 tfac on its In atom and 2 F fewer] → [the surface without its In atom and 3 F] + InF(tfac)₂", "eV": {"r²SCAN+rVV10": 3.84, "HSE06-D3(BJ)": 3.36, "rev-vdW-DF2": 2.88, "RPBE": 0.05, "ωB97M-V": 3.71}, "agreement": "The 4 methods with dispersion agree on the sign, and span 0.96 eV, or 25% of r²SCAN+rVV10's value. RPBE, without dispersion, has the same sign as r²SCAN+rVV10."}, {"quantity": "energy for the atom to leave as its plain halide", "definition": "[the starting surface] → [the surface without its In atom and 3 F] + InF₃", "eV": {"r²SCAN+rVV10": 4.86, "HSE06-D3(BJ)": 4.41, "rev-vdW-DF2": 3.85, "RPBE": 2.49, "ωB97M-V": 4.68}, "agreement": "The 4 methods with dispersion agree on the sign, and span 1.01 eV, or 21% of r²SCAN+rVV10's value. RPBE, without dispersion, has the same sign as r²SCAN+rVV10."}, {"quantity": "energy of the whole removal from this site", "definition": "[the starting surface] + 2 Htfac → [the surface without its In atom and 3 F] + InF(tfac)₂ + 2 HF", "eV": {"r²SCAN+rVV10": 3.54, "HSE06-D3(BJ)": 3.13, "rev-vdW-DF2": 2.84, "RPBE": 1.86, "ωB97M-V": 3.27}, "agreement": "The 4 methods with dispersion agree on the sign, and span 0.70 eV, or 20% of r²SCAN+rVV10's value. RPBE, without dispersion, has the same sign as r²SCAN+rVV10."}, {"quantity": "energy of the whole removal from the bulk crystal", "definition": "[one In atom's share of the bulk crystal] + 2 Htfac → InF(tfac)₂ + 2 HF", "eV": {"r²SCAN+rVV10": 2.35, "HSE06-D3(BJ)": 2.05, "rev-vdW-DF2": 1.93, "RPBE": 1.31, "ωB97M-V": 2.11}, "agreement": "The 4 methods with dispersion agree on the sign, and span 0.42 eV, or 18% of r²SCAN+rVV10's value. RPBE, without dispersion, has the same sign as r²SCAN+rVV10."}], "notes": ["In the search for the surface with 2 tfac on its In atom and 2 F fewer, the learned potential met a form 0.27 eV below its own lowest, in which a ligand was no longer bonded to the reacting atom, and which DFT didn't calculate. That form was passed over, so the state may be metastable.", "With 2 tfac, 1 of the surface's own F has gone to a new site, and that state's energy includes this, on which the methods can differ much."], "states": {"about": "All of these are r²SCAN+rVV10's, unless a key names another method. An atom's number is its place in the cell, and a bonded neighbour is any atom within about 1.3 times the sum of the covalent radii. A slab's gap and edges are those of the whole thin slab at its k-points, surface states and underside included, so they aren't the material's own. Where a molecule has no bound empty level, its LUMO is a state of its box. The dipole is the whole cell's, and is positive where its positive end is on top. Numbers differ from state to state. Positions are those of the reacting atom, its ligands and their bonded neighbours, or of the atoms around a vacancy, with the vacuum along +z.", "each": [{"state": "the starting surface", "formula": "In₂₄F₇₂", "bonded_neighbours_Å": {"In22": "F41 2.08, F42 2.08, F74 2.09, F86 2.09, F88 2.10, F91 2.13"}, "bonds_that_tie_it_to_the_surface_Å": {"In22": [2.08, 2.08, 2.09, 2.09, 2.1, 2.13]}, "bader_charges_e": {"In22": 2.23}, "gap_eV": {"r²SCAN+rVV10": 4.75, "HSE06-D3(BJ)": 6.19}, "band_edges_from_the_vacuum_eV": {"r²SCAN+rVV10": {"highest_filled": -9.62, "lowest_empty": -4.87}, "HSE06-D3(BJ)": {"highest_filled": -10.73, "lowest_empty": -4.55}}, "dipole_e_Å": -0.01, "positions_Å": "In22 2.01 -0.08 14.93; F41 0.46 1.10 15.64; F42 1.37 0.62 13.08; F74 3.32 1.38 15.64; F86 3.42 -1.03 13.72; F88 0.45 -1.48 14.90; F91 3.22 -1.28 16.20"}, {"state": "the surface with 1 tfac on its In atom and 1 F fewer", "formula": "In₂₄C₅H₄O₂F₇₄", "other_starts_relaxed_by_dft_lie_higher_by_eV": [0.05, 0.11, 0.18], "bonded_neighbours_Å": {"In22": "F42 2.05, F41 2.07, F90 2.08, F87 2.11, F74 2.11, O105 2.11"}, "bonds_that_tie_it_to_the_surface_Å": {"In22": [2.05, 2.07, 2.08, 2.11, 2.11]}, "ligands'_bonds_to_metal_atoms_Å": ["tfac: O96–In24 2.12, O105–In22 2.11"], "rise_from_its_starting_place_Å": -0.01, "bader_charges_e": {"In22": 2.21, "O96": -1.2, "O105": -1.24, "sum over the ligands": -0.65}, "gap_eV": {"r²SCAN+rVV10": 2.52, "HSE06-D3(BJ)": 3.33}, "dipole_e_Å": 0.22}, {"state": "the surface with 2 tfac on its In atom and 2 F fewer", "formula": "In₂₄C₁₀H₈O₄F₇₆", "other_starts_relaxed_by_dft_lie_higher_by_eV": [0.07, 0.22, 0.28, 0.67], "bonded_neighbours_Å": {"In22": "F41 2.07, F89 2.09, F73 2.09, F86 2.09, O118 2.10, O104 2.29"}, "bonds_that_tie_it_to_the_surface_Å": {"In22": [2.07, 2.09, 2.09, 2.09]}, "ligands'_bonds_to_metal_atoms_Å": ["tfac: O95–In21 2.11, O104–In21 2.27, O104–In22 2.29", "tfac: O109–In24 2.10, O118–In22 2.10"], "rise_from_its_starting_place_Å": 0.19, "bader_charges_e": {"In22": 2.2, "O95": -1.18, "O104": -1.24, "O109": -1.22, "O118": -1.24, "sum over the ligands": -1.3}, "gap_eV": {"r²SCAN+rVV10": 2.43, "HSE06-D3(BJ)": 3.23}, "band_edges_from_the_vacuum_eV": {"r²SCAN+rVV10": {"highest_filled": -6.74, "lowest_empty": -4.31}, "HSE06-D3(BJ)": {"highest_filled": -7.22, "lowest_empty": -3.98}}, "dipole_e_Å": 0.3, "positions_Å": "In21 -1.14 2.72 14.87; In22 1.83 0.17 15.13; In24 4.51 -2.75 15.06; F41 1.42 0.65 13.16; F73 3.15 1.77 15.41; F86 0.42 -1.35 14.80; F89 3.39 -1.07 14.51; O95 -1.28 3.70 16.73; C96 -1.37 3.09 17.83; C97 -1.95 3.98 18.94; F98 -1.95 3.39 20.14; F99 -3.21 4.31 18.64; F100 -1.24 5.11 19.04; C101 -1.06 1.77 18.12; C102 -0.44 0.85 17.27; C103 -0.24 -0.52 17.84; O104 -0.02 1.15 16.07; H105 -1.32 1.41 19.11; H106 -1.21 -0.89 18.17; H107 0.42 -0.48 18.70; H108 0.18 -1.22 17.12; O109 4.54 -2.16 17.07; C110 5.03 -1.29 17.83; C111 6.50 -1.49 18.25; F112 6.64 -1.52 19.59; F113 7.24 -0.43 17.81; F114 7.03 -2.59 17.74; C115 4.42 -0.16 18.35; C116 3.17 0.33 17.91; C117 2.67 1.62 18.46; O118 2.47 -0.32 17.07; H119 4.98 0.43 19.06; H120 1.76 1.43 19.05; H121 2.39 2.32 17.67; H122 3.40 2.10 19.11"}, {"state": "Htfac", "formula": "C₅H₅O₂F₃", "bonded_neighbours_Å": {"H1": "O11 1.02"}, "bader_charges_e": {"H1": 0.65, "O11": -1.19}}, {"state": "HF", "formula": "HF", "bonded_neighbours_Å": {"H1": "F2 0.92"}, "bader_charges_e": {"H1": 0.72, "F2": -0.72}}, {"state": "the surface without its In atom and 3 F", "formula": "In₂₃F₆₉", "other_starts_relaxed_by_dft_lie_higher_by_eV": [0.22, 0.49, 0.71, 0.75], "bonded_neighbours_Å": {"F41": "In21 2.05, In8 2.10", "In21": "F40 1.93, F34 2.05, F41 2.05, F81 2.09, F69 2.09", "F40": "In21 1.93", "F84": "In9 2.07, In23 2.17", "F72": "In20 2.10, In17 2.14", "In23": "F59 2.07, F75 2.09, F68 2.10, F87 2.10, F74 2.15, F84 2.17", "F87": "In23 2.10, In9 2.14", "In9": "F84 2.07, F77 2.09, F82 2.10, F88 2.10, F43 2.10, F87 2.14"}, "gap_eV": {"r²SCAN+rVV10": 3.93, "HSE06-D3(BJ)": 5.39}, "dipole_e_Å": -0.36, "positions_Å": "In9 -5.19 -0.58 14.92; In21 -0.12 1.24 14.42; In23 -7.16 -3.26 14.96; F40 -0.06 1.31 16.34; F41 1.30 0.51 13.12; F72 3.00 3.24 15.85; F84 -6.94 -1.30 14.07; F87 -6.02 -2.05 16.24"}, {"state": "InF(tfac)₂", "formula": "InC₁₀H₈O₄F₇", "bonded_neighbours_Å": {"In1": "F2 1.95, O17 2.11, O3 2.11, O12 2.13, O26 2.13"}, "bader_charges_e": {"In1": 2.07, "F2": -0.73, "O3": -1.21, "O12": -1.22, "O17": -1.21, "O26": -1.22}, "homo_lumo_gap_eV": {"r²SCAN+rVV10": 3.65, "HSE06-D3(BJ)": 4.49}, "positions_Å": "In1 10.03 11.50 9.51; F2 9.22 12.30 11.09; O3 12.07 11.89 9.13; C4 12.53 12.84 8.43; C5 14.07 12.88 8.45; F6 14.50 13.04 9.71; F7 14.56 11.72 7.99; F8 14.58 13.87 7.71; C9 11.86 13.78 7.67; C10 10.45 13.85 7.54; C11 9.84 14.92 6.70; O12 9.64 13.05 8.10; H13 12.45 14.51 7.14; H14 10.58 15.47 6.12; H15 9.30 15.61 7.35; H16 9.10 14.47 6.03; O17 8.82 10.29 8.27; C18 8.67 9.03 8.37; C19 7.65 8.50 7.36; F20 7.48 7.17 7.43; F21 8.03 8.80 6.11; F22 6.45 9.07 7.57; C23 9.30 8.13 9.21; C24 10.28 8.49 10.17; C25 10.88 7.43 11.03; O26 10.70 9.67 10.37; H27 9.03 7.09 9.13; H28 10.58 6.43 10.74; H29 10.59 7.61 12.06; H30 11.97 7.51 10.99"}, {"state": "InF₃", "formula": "InF₃", "bonded_neighbours_Å": {"In1": "F4 1.92, F3 1.92, F2 1.92"}, "bader_charges_e": {"In1": 2.05, "F4": -0.68}}]}, "run_times": ["r²SCAN+rVV10 relaxation in our DFT code, with the learned potential PET-MAD choosing the steps, 20 runs (92 to 122 atoms): 27 to 253 s each on 16 vCPUs (AMD EPYC, AMD EPYC 9755, Intel Xeon).", "r²SCAN+rVV10 single point in our DFT code, with a search for lower electronic states, 20 runs (92 to 122 atoms): 34 to 179 s each on 16 vCPUs (AMD EPYC, AMD EPYC 9755, Intel Xeon, Intel Xeon 6975P-C, Intel Xeon Platinum 8259CL).", "search for low forms with the learned potential PET-MAD and D3(BJ), 7 runs (92 to 122 atoms): 1,217 to 5,153 s each on 16 vCPUs (AMD EPYC, Intel Xeon).", "search for low forms with the learned potential PET-MAD and D3(BJ) (96 atoms): 1,426 s on 32 vCPUs (AMD EPYC).", "rev-vdW-DF2 single point in our DFT code, with a search for lower electronic states, 5 runs (92 to 122 atoms): 29 to 106 s each on 16 vCPUs (AMD EPYC, AMD EPYC 9755, Intel Xeon).", "RPBE single point in our DFT code, with a search for lower electronic states, 5 runs (92 to 122 atoms): 19 to 54 s each on 16 vCPUs (AMD EPYC, AMD EPYC 9755).", "HSE06-D3(BJ) single point in our DFT code, with a search for lower electronic states, 2 runs (92 to 96 atoms): 15 s each on one H200.", "ωB97M-V single point in our DFT code, with a search for lower electronic states, 2 runs (92 to 96 atoms): 20 to 52 s each on one H200.", "HSE06-D3(BJ) single point in our DFT code, with a search for lower electronic states, 3 runs (92 to 122 atoms): 12 to 16 s each on one H100.", "ωB97M-V single point in our DFT code, with a search for lower electronic states, 3 runs (92 to 122 atoms): 25 to 37 s each on one H100.", "search for a molecule's low forms with the learned potential OrbMol-v2, 4 runs (2 to 30 atoms): 16 to 210 s each on 8 vCPUs (AMD EPYC).", "r²SCAN+rVV10 relaxation of a molecule in our DFT code, with the learned potential OrbMol-v2 choosing the steps, 4 runs (2 to 30 atoms): 12 to 63 s each on 16 vCPUs (AMD EPYC).", "r²SCAN+rVV10 single point of a molecule in our DFT code, with a search for lower electronic states, 2 runs (15 to 30 atoms): 43 to 54 s each on 16 vCPUs (AMD EPYC).", "rev-vdW-DF2 single point of a molecule in our DFT code, with a search for lower electronic states, 2 runs (15 to 30 atoms): 20 to 43 s each on 16 vCPUs (AMD EPYC).", "RPBE single point of a molecule in our DFT code, with a search for lower electronic states, 2 runs (15 to 30 atoms): 10 to 73 s each on 16 vCPUs (AMD EPYC, Intel Xeon).", "HSE06-D3(BJ) single point of a molecule in our DFT code, with a search for lower electronic states (15 atoms): 19 s on one H200.", "ωB97M-V single point of a molecule in our DFT code, with a search for lower electronic states (15 atoms): 22 s on one H200.", "r²SCAN+rVV10 single point of a molecule in our DFT code, with a search for lower electronic states, 2 runs (2 to 4 atoms): 32 to 34 s each on 8 vCPUs (AMD EPYC).", "rev-vdW-DF2 single point of a molecule in our DFT code, with a search for lower electronic states, 2 runs (2 to 4 atoms): 18 to 21 s each on 8 vCPUs (AMD EPYC).", "RPBE single point of a molecule in our DFT code, with a search for lower electronic states, 2 runs (2 to 4 atoms): 9 to 11 s each on 8 vCPUs (AMD EPYC).", "HSE06-D3(BJ) single point of a molecule in our DFT code, with a search for lower electronic states, 2 runs (2 to 4 atoms): 19 to 23 s each on 8 vCPUs (AMD EPYC).", "ωB97M-V single point of a molecule in our DFT code, with a search for lower electronic states, 2 runs (2 to 4 atoms): 58 to 66 s each on 8 vCPUs (AMD EPYC).", "HSE06-D3(BJ) single point of a molecule in our DFT code, with a search for lower electronic states (30 atoms): 125 s on 16 vCPUs (AMD EPYC).", "a run of our DFT code that needed more memory (30 atoms): 173 s on 16 vCPUs (AMD EPYC).", "ωB97M-V single point of a molecule in our DFT code, with a search for lower electronic states (30 atoms): 33 s on one H100.", "r²SCAN+rVV10 single point of the bulk crystal in our DFT code, with a search for lower electronic states (8 atoms): 4 s on 16 vCPUs (AMD EPYC).", "rev-vdW-DF2 single point of the bulk crystal in our DFT code, with a search for lower electronic states (8 atoms): 5 s on 16 vCPUs (AMD EPYC).", "RPBE single point of the bulk crystal in our DFT code, with a search for lower electronic states (8 atoms): 4 s on 16 vCPUs (AMD EPYC).", "HSE06-D3(BJ) single point of the bulk crystal in our DFT code, with a search for lower electronic states (8 atoms): 83 s on 16 vCPUs (AMD EPYC).", "ωB97M-V single point of the bulk crystal in our DFT code, with a search for lower electronic states (8 atoms): 22 s on one H200."]}